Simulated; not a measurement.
{"material": "amorphous Ta₂O₅", "defect": "Sn in place of Ta", "method": "These results are calculated by density functional theory, in the hybrid HSE06 unless a key names another functional. The film is modelled by 6 periodic cells, with no surface, which were chosen from 8 for a low energy and a wide gap. First the learned potential PET-MAD-S 1.6 quenched them from the melt at about 70 K/ps, with springs to keep hot anions from pairing. r²SCAN then aged each by keeping whichever of over 100 local disturbances lowered it, and r²SCAN+rVV10 relaxed it to zero stress. Plain r²SCAN then relaxed its atoms once more. Each site is a random Ta atom of a cell. The film only relaxes about the defect, and isn't melted or annealed with it, so an impurity that was there during growth may be bonded otherwise. Our plane-wave PAW DFT code relaxed each charge at fixed volume and spin, first in r²SCAN (500 eV) from distorted starts and from the neighbouring charges' structures, and then in HSE06 (450 eV) from the best of those, at Γ. Spin–orbit coupling and zero-point motion are left out. Charged cells have Kumagai and Oba's correction, and vertical levels that of Gake et al., both in our own code, with the film's dielectric constants from perturbation theory in r²SCAN, at Γ in one to three of its cells.", "known_error": "In our tests, mostly on vacancies, H and main-group guests in oxides and nitrides, a site's thermodynamic level in HSE06 moved by 0.05 eV in VASP at the same structures (root mean square), by 0.2 in a cell four times as large, and by 0.2 with 60% more starts, which moved a mean of six sites by 0.1. Most hardly moved, and a few by 1 eV or more. Those starts moved HSE06's vertical levels by 0.4 eV, and formation energies in both HSE06 and r²SCAN by 0.2, apart from two sites in Si₃N₄. Where we compared them, HSE06's gaps of such cells lay from about 1.5 eV under measured ones (SiO₂ and AlN) to about 1 over (Nb₂O₅), so whether a level near an edge is in a real film's gap isn't settled.", "check_against_measurements": "In HSE06, eleven vertical levels in amorphous oxides were 0.9 eV from measured absorption, photoemission and detrapping energies (root mean square), which misses our bar of 0.6, though an absorption also has the attraction that these leave out. The error in a change was 1.2 eV, against 2.1 for predicting none. HSE06's thermodynamic levels in two silicate glasses failed against redox potentials in melts: under 80% of pairs were in order, and changes were worse than predicting none. A melt compensates each charge and these cells don't, and the errors follow the defect's charge, by about 1 eV for each unit.", "definitions": "A level is the Fermi level at which two relaxed charges are equal in energy, whatever barrier lies between them. A vertical level keeps the atoms of its first charge, and has no attraction between electron and hole. Each method's edges are its own highest filled and lowest empty levels of the same cell with nothing added. They can be tail states, and they and the film's own traps can lie on the miscoordinated atoms that a fast quench leaves. U is the level at which a charge gains an electron less that at which it loses one. It is given only at sites where every carrier is on or beside the defect, and the spin on the Sn changes in both steps with no bond between anions made or broken, so its mean needn't be the difference of the mean levels. A carrier counts as spread if under about half of it lies in a sphere of 15 atoms' volume. So small a cell can't hold a shallow, hydrogen-like state. A state with no unpaired electron is spin-restricted. Each method has its own state of each charge, which is the lowest that it found, except that one with a spread carrier has to be 0.7 eV lower to count, and one with a carrier trapped elsewhere 0.5 eV. Charges that weren't tried can be lower, as the film itself can trap further carriers. A bond is any contact within 0.45 Å of the covalent radii's sum that no third atom bridges at over 80°. Formation energies have the Fermi level at the method's own valence edge, and exchange atoms with grey Sn and bcc Ta. They leave out what the glass itself gained, where undoing the defect shows a gain. If the Sn held all the change, its formal valence would be the charge plus 5. An atom's spin or share is that in its Voronoi cell.", "charges_tried": ["0", "−1", "−2", "−3"], "site": "1 of 6", "place_angstrom": [3.16, 1.22, 9.7], "bonds_of_the_Ta_that_was_there_in_r2scan": "O at 1.84, O at 1.89, O at 2.00, O at 2.01, O at 2.03, O at 2.13 Å", "the_host_cells_atoms_by_number_of_bonds_in_r2scan": {"O": {"2": 53, "3": 22}, "Ta": {"5": 9, "6": 20, "7": 1}}, "structure_before_relaxing_made_from_the_r2scan_host": {"lattice_angstrom": [[11.413, -0.349, -0.217], [-0.349, 11.32, 0.13], [-0.217, 0.13, 11.125]], "positions_angstrom": {"O1": [8.39, 8.03, 9.64], "O2": [5.21, 3.06, 1.51], "O3": [7.69, 10.3, 8.72], "O4": [4.25, 1.83, 8.13], "O5": [6.27, 1.08, 4.28], "O6": [5.85, 6.81, 9.1], "O7": [4.13, 5.44, 6.31], "O8": [10.69, 1.02, 4.06], "O9": [8.63, 0.53, 6.04], "O10": [5.92, 9.08, 10.5], "O11": [3.2, 9.25, 10.87], "O12": [-0.06, 3.34, 7.17], "O13": [9.57, 10.36, 0.02], "O14": [6.86, 10.73, 1.04], "O15": [0.57, 10.47, 2.25], "O16": [1.5, 1.7, 1.94], "O17": [8.65, 8.27, 1.44], "O18": [6.28, 3.87, 9.94], "O19": [6.14, 5.51, 0.68], "O20": [3.11, 7.39, 8.04], "O21": [9.28, 5.94, 2.8], "O22": [1.87, -0.03, 10.65], "O23": [9.98, 3.54, 9.46], "O24": [7.25, 4.32, 3.04], "O25": [9.88, 3.52, 2.8], "O26": [8.43, 2.85, 4.96], "O27": [3.79, 1.83, 3.54], "O28": [4.26, 0.06, 5.82], "O29": [0.79, 9.4, 8.11], "O30": [2.76, 4.32, 2.14], "O31": [4.85, 0.27, 10.2], "O32": [7.99, 2.65, 7.74], "O33": [5.07, 8.6, 1.82], "O34": [8.62, 4.3, 0.26], "O35": [10.56, 4.83, 5.13], "O36": [10.38, 7.06, 7.51], "O37": [-0.1, 9.56, 10.89], "O38": [4.64, -0.11, 1.82], "O39": [7.36, 7.9, 7.12], "O40": [9.51, 7.58, 5.26], "O41": [2.03, 5.76, 4.74], "O42": [10.84, 8.05, 3.03], "O43": [1.51, 5.67, 7.2], "O44": [3.31, 2.27, -0.01], "O45": [3.38, 6.04, 10.67], "O46": [-0.06, 10.22, 5.11], "O47": [5.37, 9.81, 4.08], "O48": [7.79, 2.05, 1.37], "O49": [1.08, 4.5, 9.56], "O50": [0.58, 5.94, 2.25], "O51": [5.66, 3.14, 6.14], "O52": [4.26, 6.37, 3.05], "O53": [8.23, 5.36, 8.29], "O54": [10.3, 0.76, 1.53], "O55": [6.51, 0.71, 7.27], "O56": [1.75, 1.97, 8.68], "O57": [1.31, 8.18, 5.63], "O58": [0.87, 3.44, 4.14], "O59": [4.16, 7.89, 5.22], "O60": [0.0, 1.75, 10.65], "O61": [-0.08, 3.71, 1.16], "O62": [7.08, 7.5, 3.71], "O63": [2.76, 10.75, 8.67], "O64": [1.24, 7.51, 9.92], "O65": [10.34, 6.47, 0.13], "O66": [8.16, 1.45, 9.95], "O67": [2.15, 7.98, 2.87], "O68": [8.76, 9.84, 3.85], "O69": [7.89, 5.47, 5.55], "O70": [9.85, 9.88, 6.76], "O71": [5.2, 9.53, 7.87], "O72": [10.32, 0.97, 8.2], "O73": [2.59, 10.44, 4.03], "O74": [3.85, 4.58, 8.75], "O75": [2.52, 3.27, 6.22], "Ta76": [1.1, 9.34, 3.69], "Ta77": [3.37, 2.61, 1.91], "Ta78": [4.61, 0.02, 3.74], "Ta79": [1.64, 9.44, 9.86], "Ta80": [-0.04, 2.52, 2.77], "Ta81": [8.88, 4.51, 4.22], "Ta82": [5.29, 7.96, 3.55], "Ta83": [5.01, 10.03, 0.52], "Ta84": [5.13, 5.49, 10.12], "Ta85": [-0.27, 8.85, 6.7], "Ta86": [9.63, 10.88, 5.09], "Ta87": [9.72, 8.22, -0.1], "Ta88": [4.08, 3.7, 7.03], "Ta89": [6.92, 3.82, 1.33], "Ta90": [2.92, 6.97, 6.23], "Ta91": [0.11, 2.85, 9.08], "Ta92": [0.8, 4.33, 5.88], "Ta93": [10.36, 4.92, 1.32], "Ta94": [4.39, 11.24, 7.65], "Ta95": [8.16, 3.8, 9.28], "Ta96": [2.38, 6.06, 2.94], "Ta97": [8.63, 6.63, 6.84], "Ta98": [8.56, 0.57, 0.56], "Ta99": [8.53, 0.69, 8.09], "Ta100": [6.61, 8.67, 8.83], "Ta101": [0.32, 0.05, 0.55], "Ta102": [9.0, 7.9, 3.32], "Ta103": [2.12, 6.02, 9.21], "Ta104": [7.01, 1.89, 5.72], "Sn105": [3.16, 1.22, 9.7]}}, "gap_in_hse06_ev": 4.85, "gap_in_r2scan_ev": 3.75, "levels": [{"charges": "0/−1", "above_valence_edge_in_hse06_ev": 1.01, "below_conduction_edge_in_hse06_ev": 3.84, "above_valence_edge_in_r2scan_ev": 0.35, "notes_on_hse06": ["Here the spin changes on the atoms beside the Sn, and hardly on the Sn itself."]}, {"charges": "−1/−2", "above_valence_edge_in_hse06_ev": 4.5, "below_conduction_edge_in_hse06_ev": 0.35, "above_valence_edge_in_r2scan_ev": 4.14, "notes_on_hse06": ["Here a carrier lies mainly on the film's atoms beyond the defect's first neighbours at charge −2, in a trap that the film has anyway or that the defect made."]}, {"charges": "−2/−3", "above_valence_edge_in_hse06_ev": 3.82, "below_conduction_edge_in_hse06_ev": 1.04, "above_valence_edge_in_r2scan_ev": 2.58, "notes_on_hse06": ["Here a carrier lies mainly on the film's atoms beyond the defect's first neighbours at charge −2, in a trap that the film has anyway or that the defect made."]}, {"charges": "−1/−3", "above_valence_edge_in_hse06_ev": 4.16, "below_conduction_edge_in_hse06_ev": 0.7, "above_valence_edge_in_r2scan_ev": 3.36}], "vertical_levels": [{"from_charge": "0", "to_charge": "−1", "above_valence_edge_in_hse06_ev": 2.8, "below_conduction_edge_in_hse06_ev": 2.05}, {"from_charge": "−3", "to_charge": "−2", "above_valence_edge_in_hse06_ev": 2.0, "below_conduction_edge_in_hse06_ev": 2.86}], "states_in_hse06": [{"charge": "0", "unpaired_electrons": 1, "carriers": "on or beside the defect", "lowest_of_the_charges_tried_at_fermi_levels": "below 1.01 eV", "formation_energy_in_r2scan_ev": 6.78, "bonds_of_the_added_Sn": "O at 1.92, O at 1.94, O at 2.08, O at 2.08, O at 2.09, O at 2.14 Å", "atoms_with_most_spin": [{"atom": "O31", "spin": 0.66, "from_the_added_atom_angstrom": 2.1, "bonds": "Sn at 2.08, Ta at 2.21, Ta at 2.49 Å"}, {"atom": "O63", "spin": 0.34, "from_the_added_atom_angstrom": 2.1, "bonds": "Ta at 2.02, Sn at 2.14, Ta at 2.17 Å"}], "other_minima": [{"uncorrected_energy_over_this_in_hse06_ev": 0.07, "unpaired_electrons": 1, "carriers": "some trapped elsewhere in the film"}, {"uncorrected_energy_over_this_in_hse06_ev": 0.24, "unpaired_electrons": 1, "carriers": "some trapped elsewhere in the film"}], "unpaired_electrons_tried_in_either_method": [1], "starts": {"HSE06": 3, "r²SCAN": 8}, "largest_force_ev_per_angstrom": 0.038, "relaxed_positions_of_atoms_that_moved_over_0.15_angstrom": {"O14": [6.8, 10.74, 0.89], "O31": [4.83, 0.1, 9.98], "O33": [5.21, 8.47, 1.85], "O63": [2.88, 10.66, 8.77], "Ta83": [5.0, 9.82, 0.61]}}, {"charge": "−1", "unpaired_electrons": 0, "lowest_of_the_charges_tried_at_fermi_levels": "above 1.01 eV and below 4.16 eV", "formation_energy_in_r2scan_ev": 7.13, "correction_included_in_hse06_ev": 0.08, "bonds_of_the_added_Sn": "O at 1.93, O at 1.96, O at 2.02, O at 2.09, O at 2.10, O at 2.15 Å", "unpaired_electrons_tried_in_either_method": [0], "starts": {"HSE06": 2, "r²SCAN": 8}, "largest_force_ev_per_angstrom": 0.031}, {"charge": "−2", "unpaired_electrons": 1, "carriers": "some trapped elsewhere in the film", "formation_energy_in_r2scan_ev": 11.26, "correction_included_in_hse06_ev": 0.23, "bonds_of_the_added_Sn": "O at 1.93, O at 1.97, O at 2.03, O at 2.09, O at 2.09, O at 2.13 Å", "atoms_with_most_spin": [{"atom": "Ta102", "spin": 0.36, "from_the_added_atom_angstrom": 8.5, "bonds": "O at 1.88, O at 2.00, O at 2.00, O at 2.05, O at 2.05, O at 2.08 Å"}, {"atom": "Ta81", "spin": 0.23, "from_the_added_atom_angstrom": 8.6, "bonds": "O at 1.93, O at 1.94, O at 1.94, O at 2.02, O at 2.02, O at 2.04 Å"}], "other_minima": [{"uncorrected_energy_over_this_in_hse06_ev": 0.53, "unpaired_electrons": 1, "carriers": "on or beside the defect"}], "unpaired_electrons_tried_in_either_method": [1], "starts": {"HSE06": 2, "r²SCAN": 10}, "largest_force_ev_per_angstrom": 0.023, "relaxed_positions_of_atoms_that_moved_over_0.15_angstrom": {"O21": [9.34, 5.9, 2.64], "O42": [10.87, 7.97, 3.19], "Ta81": [8.9, 4.65, 4.17], "Ta102": [9.02, 7.78, 3.4]}}, {"charge": "−3", "unpaired_electrons": 0, "carriers": "on or beside the defect", "lowest_of_the_charges_tried_at_fermi_levels": "above 4.16 eV", "formation_energy_in_r2scan_ev": 13.84, "correction_included_in_hse06_ev": 0.48, "bonds_of_the_added_Sn": "O at 2.08, O at 2.13, O at 2.23, O at 2.28 Å", "other_minima": [{"uncorrected_energy_over_this_in_hse06_ev": 0.74, "unpaired_electrons": 0, "carriers": "some trapped elsewhere in the film"}, {"uncorrected_energy_over_this_in_hse06_ev": 0.87, "unpaired_electrons": 2, "carriers": "some trapped elsewhere in the film"}], "unpaired_electrons_tried_in_either_method": [0, 2], "starts": {"HSE06": 3, "r²SCAN": 29}, "largest_force_ev_per_angstrom": 0.031, "relaxed_positions_of_atoms_that_moved_over_0.15_angstrom": {"O2": [5.14, 3.07, 1.65], "O4": [4.25, 1.93, 7.84], "O5": [6.4, 0.95, 4.42], "O7": [4.11, 5.44, 6.08], "O8": [10.56, 1.03, 4.19], "O11": [3.13, 9.41, 11.03], "O12": [0.07, 3.27, 7.31], "O15": [0.69, 10.58, 2.17], "O16": [1.48, 1.84, 2.62], "O18": [6.41, 3.95, 9.54], "O19": [6.16, 5.33, 0.54], "O20": [3.19, 7.36, 7.91], "O22": [1.54, -0.15, 10.33], "O23": [10.15, 3.52, 9.56], "O25": [9.71, 3.54, 2.84], "O27": [3.96, 1.73, 3.74], "O28": [4.39, -0.04, 5.92], "O31": [4.92, 0.27, 10.01], "O32": [8.22, 2.65, 7.72], "O35": [10.37, 4.87, 5.4], "O37": [-0.19, 9.33, 10.96], "O38": [4.83, -0.2, 1.95], "O42": [10.79, 8.2, 2.92], "O44": [3.1, 1.58, 0.66], "O45": [3.48, 5.99, 10.52], "O51": [5.73, 3.21, 6.01], "O52": [4.16, 6.41, 2.93], "O53": [8.47, 5.36, 8.26], "O54": [10.2, 0.71, 1.64], "O55": [6.58, 0.82, 7.44], "O56": [2.03, 2.15, 9.13], "O58": [0.54, 3.59, 4.28], "O59": [4.09, 7.9, 5.06], "O60": [0.0, 1.74, 10.87], "O61": [-0.15, 3.64, 1.29], "O63": [2.9, 10.35, 8.53], "O65": [10.18, 6.33, 0.13], "O71": [5.39, 9.65, 7.83], "O72": [10.47, 0.91, 8.34], "O74": [3.9, 4.64, 8.5], "O75": [2.46, 3.34, 6.08], "Ta77": [3.32, 2.52, 2.18], "Ta78": [4.71, -0.08, 3.92], "Ta80": [-0.2, 2.47, 2.9], "Ta84": [5.21, 5.41, 9.94], "Ta88": [4.08, 3.67, 6.86], "Ta91": [0.33, 2.77, 9.24], "Ta94": [4.37, 11.3, 7.86], "Ta95": [8.36, 3.79, 9.27], "Ta101": [0.3, -0.13, 0.41], "Sn105": [3.93, 2.26, 10.07]}}]}